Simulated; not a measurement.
{"formula": "NaScPuBr6", "space_group": "P-31c", "property": "Bader charges", "method": {"name": "r²SCAN+U (U = 1 eV on Pu), with Bader's analysis of the density", "program": "our DFT code", "known_error": "In our tests on over 100 crystals, our DFT code's and VASP's mean charges of an element differed by 0.01 e in the median, and by about 0.3 e at most, in perchlorates, where our DFT code's match a calculation with all the electrons."}, "notes": ["A Bader charge is not an oxidation state: in a salt it's usually smaller, and in an alloy it also counts how the atoms share the space.", "Our own script averages the atoms' charges, and gives any maximum of the density on a bond between two like atoms of a non-metal or metalloid to those atoms.", "The values leave out spin–orbit coupling.", "The remaining notes are on the crystal's structure and ground state.", "r²SCAN+U can choose the wrong magnetic order, or give one to a crystal that really has none."], "caution": "The crystal's structure or ground state is in some doubt; see the notes after the results.", "values": {"mean_charges_e": {"Na": 0.89, "Sc": 1.82, "Pu": 1.69, "Br": -0.73}, "mean_basin_volumes_Å3": {"Na": 10.3, "Sc": 11.2, "Pu": 23.7, "Br": 40.4}}, "structure": {"cell": {"a": 7.178, "c": 13.022}, "sites": [["Na", "2b", 0, 0, 0], ["Sc", "2c", "1/3", "2/3", 0.25], ["Pu", "2d", "2/3", "1/3", 0.25], ["Br", "12i", 0.0295, 0.3621, 0.1284]], "relaxed_in": "r²SCAN+U (U = 1 eV on Pu)", "starting_structure": "a calculated one from the Alexandria database"}, "ground_state": {"method": "r²SCAN+U", "program": "our DFT code", "energy_above_hull_meV_per_atom": 10, "magnetic_order": "ferromagnetic", "kind_of_order_is_decided_in_this_method": false}, "notes_on_the_results": {"notes": ["The remaining notes are on the crystal's structure and ground state.", "The ground state's moments on plutonium are the spins alone, without the orbital moments that spin–orbit coupling brings. The real moments on plutonium, and their order, may be quite different, or they may vanish.", "The magnetic order is undecided, since the lowest states are too close to rank with confidence.", "An order of the f orbitals strains the crystal by up to 0.7% and shifts atoms by up to 0.08 Å, which is averaged out in the structure that is given."]}, "run_times": {"this_property": ["Our DFT code, r²SCAN+U single point with Bader charges (18 atoms, 80 k-points, spin-polarised): 2.1 min on 16 vCPUs (Intel Xeon)."]}}